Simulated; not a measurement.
{"formula": "Ba2LaNbO6", "space_group": "C2/m", "property": "band gap", "method": {"name": "HSE06, without phonons or spin–orbit coupling, but for the values that name the coupling", "program": "dft", "known_error": "In our tests on 35 oxides of early transition metals to which it gave over 4 eV, HSE06's gap was always wider than the measured one, mostly an edge of absorption, by 1.0 eV on average."}, "notes": ["HSE06's band edges were sought on its k-mesh, at points where the ground state's bands lie at or near their edges, and where its own levels pointed to a narrower gap. So a place that symmetry doesn't fix is usually taken from those bands, and is only rough.", "Coordinates of k are in the reciprocal axes of the conventional cell."], "structure": {"cell": {"a": 10.529, "b": 6.093, "c": 6.171, "beta": 125.14}, "sites": [["Ba", "4i", 0.2478, 0, 0.7407], ["La", "2a", 0, 0, 0], ["Nb", "2d", 0, 0.5, 0.5], ["O", "4i", 0.2737, 0, 0.2011], ["O", "8j", 0.0402, 0.2687, 0.3152]], "relaxed_in": "r²SCAN", "starting_structure": "a measured one from the Crystallography Open Database"}, "values": {"band_gap_eV": 4.58, "gap_type": "indirect", "valence_top_at": "near k = (0.68, 0.3, −0.59)", "conduction_bottom_at": "zone-boundary point k = (1, 0, 0)", "least_direct_gap_eV": 4.67, "least_direct_gap_at": "zone-boundary point k = (1, 0, 0)", "band_gap_with_spin_orbit_eV": 4.57}, "ground_state": {"method": "r²SCAN", "program": "dft", "energy_above_hull_meV_per_atom": 0, "band_gap_eV": 3.6, "magnetic_order": "none"}, "notes_on_the_results": {"notes": ["The gap with spin–orbit coupling is HSE06's, less the 0.01 eV that the coupling takes from the gap in r²SCAN on this structure."]}, "run_times": {"this_property": ["HSE06 single point with band energies (10 atoms, 3×3×3 k-mesh, bands at 6 k-points): 1.7 min on 16 vCPUs (Intel Xeon).", "r²SCAN+SOC single point with band energies (10 atoms, 60 k-points, with a search for the band edges): 4.8 min on 16 vCPUs (Intel Xeon).", "Together these used 1.7 vCPU-hours.", "Of these, the runs added for a study of the band edges with spin–orbit coupling used 77 vCPU-minutes."]}}